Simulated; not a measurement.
{"material": "amorphous Zr₀.₈Ta₀.₂O₂.₁ on Si", "family": "amorphous insulators on silicon, germanium and other cubic channels", "design": {"channel": "Si", "host": "Zr", "guest": "Ta", "share": 0.2, "nitrogen": 0}, "what": "one cell of amorphous Zr₀.₈Ta₀.₂O₂.₁", "formula": "Ta6Zr24O63", "method": "Quenched from the melt with the learned potential PET-MAD, which also gave the vibrations, and relaxed with its cell in r²SCAN (our DFT code). The gap with vibrations is from one snapshot, so its difference from the gap at rest is noisy. A gap is at Γ. It passes over one filled level for every 20 anions, and up to as many empty ones that are spread over fewer than ten atoms. The optical permittivity is from r²SCAN in VASP.", "check_against_measurements": {"summary": "This method failed its check, against internal photoemission from one group on 12 channels and photoemission from seven groups on silicon. Between channels, a change in the insulator's conduction edge over the channel's valence edge was 0.68 eV off (root mean square), where 0.5 was allowed and predicting no change gives 0.70. A change of insulator was 0.69 eV off for electrons, against 0.64, and 0.87 for holes, against 0.92. Without silica, both were about twice as far off as predicting no change. Against internal photoemission, the conduction edges of insulators other than silica lay 0.5 eV too low on silicon, on average, and 0.5 eV too high on germanium. Barriers for holes were 0.7 eV too high on average, and Al₂O₃'s and HfO₂'s on silicon 0.9 to 2.3 eV too high. Nine of the alloy channels weren't compared, SiGe among them. The channel's gap, which the barrier for electrons subtracts, is unchecked, as are the density, the permittivity and the bonds.", "properties": {}}, "caveats": ["By our own rule, a cell is partly crystallised if its cations' strongest Bragg peak is over half a perfect crystal's. Glassy ones have 0.15 to 0.4 of it, and some lie between.", "The hybrid's gaps of these glasses can miss those of real films by about 2 eV either way. Silica's is 9.9 eV against a measured 8.9 (Afanas'ev and Stesmans, 2000)."], "quench_ps": 13.8, "partly_crystallised": false, "density_g_cm3": 5.73, "optical_permittivity_zz": 4.438, "gap_ev": {"r2scan": 4.22, "hse06": 5.304, "dielectric_dependent_pbe0": 5.839, "dielectric_dependent_pbe0_with_vibrations": 5.473}, "cations": {"Ta": {"anions_around": 6.0, "median_bond_angstrom": 1.957}, "Zr": {"anions_around": 6.542, "median_bond_angstrom": 2.132}}, "largest_force_left_ev_angstrom": 0.037, "structure_from_learned_potential": {"lattice_angstrom": [[10.75, 0.0, 0.0], [0.0, 10.75, 0.0], [0.0, 0.0, 10.75]], "sites_fractional": [["Zr", 0.9744, 0.5803, 0.2116], ["Zr", 0.1865, 0.3245, 0.5692], ["O", 0.0165, 0.4037, 0.2851], ["Ta", 0.9114, 0.8406, 0.4381], ["O", 0.4529, 0.6434, 0.1163], ["O", 0.8053, 0.9936, 0.5298], ["O", 0.3957, 0.3958, 0.2498], ["Zr", 0.9728, 0.6643, 0.9195], ["O", 0.5864, 0.9702, 0.4201], ["O", 0.008, 0.5043, 0.7941], ["O", 0.2692, 0.9622, 0.5242], ["O", 0.0432, 0.9502, 0.4989], ["Zr", 0.6216, 0.8809, 0.5769], ["O", 0.56, 0.6923, 0.6031], ["O", 0.5554, 0.2256, 0.2645], ["O", 0.6108, 0.2178, 0.5097], ["O", 0.201, 0.588, 0.9483], ["O", 0.791, 0.2773, 0.3089], ["O", 0.2656, 0.8253, 0.029], ["O", 0.8414, 0.5361, 0.3726], ["Ta", 0.2102, 0.066, 0.3901], ["O", 0.3789, 0.1596, 0.819], ["Zr", 0.9183, 0.5697, 0.6502], ["O", 0.72, 0.8873, 0.7358], ["Zr", 0.3605, 0.5847, 0.2796], ["O", 0.0911, 0.1874, 0.4429], ["Zr", 0.1292, 0.8431, 0.6515], ["O", 0.4097, 0.5719, 0.8215], ["O", 0.1533, 0.1583, 0.6738], ["O", 0.9151, 0.0134, 0.0122], ["Ta", 0.2619, 0.4398, 0.8879], ["Zr", 0.5748, 0.4243, 0.9038], ["Zr", 0.6622, 0.585, 0.4755], ["Zr", 0.7091, 0.284, 0.6771], ["O", 0.9504, 0.5065, 0.0338], ["O", 0.3659, 0.6545, 0.4473], ["Zr", 0.8397, 0.0218, 0.8459], ["O", 0.8513, 0.2287, 0.5258], ["O", 0.1806, 0.6103, 0.2307], ["Zr", 0.3014, 0.7369, 0.8591], ["Zr", 0.9767, 0.1073, 0.6037], ["Zr", 0.4572, 0.3011, 0.4199], ["O", 0.8214, 0.6577, 0.7776], ["O", 0.5763, 0.2308, 0.9977], ["O", 0.8531, 0.934, 0.3024], ["Zr", 0.1647, 0.801, 0.1917], ["O", 0.0212, 0.4178, 0.5482], ["O", 0.7131, 0.0701, 0.1878], ["O", 0.7582, 0.385, 0.8442], ["O", 0.7617, 0.7536, 0.4895], ["O", 0.5825, 0.598, 0.3082], ["Zr", 0.5303, 0.0601, 0.8828], ["Zr", 0.7143, 0.0994, 0.3906], ["O", 0.0987, 0.7597, 0.821], ["O", 0.9057, 0.1981, 0.7669], ["O", 0.3919, 0.3768, 0.9911], ["O", 0.548, 0.3609, 0.7353], ["O", 0.6787, 0.1315, 0.7837], ["O", 0.2716, 0.7086, 0.6679], ["Ta", 0.6367, 0.6122, 0.1377], ["O", 0.0067, 0.7446, 0.3278], ["Zr", 0.7217, 0.251, 0.1321], ["Zr", 0.4411, 0.8569, 0.1044], ["O", 0.4359, 0.0464, 0.065], ["O", 0.2572, 0.9318, 0.7698], ["O", 0.1363, 0.3275, 0.9236], ["O", 0.3206, 0.1573, 0.2894], ["O", 0.8785, 0.2562, 0.0459], ["O", 0.8362, 0.7987, 0.9555], ["O", 0.2611, 0.4266, 0.7083], ["O", 0.34, 0.1933, 0.5328], ["O", 0.628, 0.8026, 0.1057], ["Zr", 0.6712, 0.7737, 0.8764], ["Ta", 0.3254, 0.0688, 0.6811], ["Ta", 0.9029, 0.3755, 0.4099], ["O", 0.4897, 0.9914, 0.6818], ["O", 0.3453, 0.8105, 0.2553], ["O", 0.6525, 0.4352, 0.1074], ["O", 0.7751, 0.4595, 0.5798], ["O", 0.8003, 0.6653, 0.1749], ["O", 0.6338, 0.6021, 0.9469], ["O", 0.6824, 0.9693, 0.9577], ["Zr", 0.4224, 0.2352, 0.1354], ["Zr", 0.8021, 0.9124, 0.1168], ["O", 0.0213, 0.7369, 0.0892], ["Zr", 0.9436, 0.3506, 0.9075], ["O", 0.9788, 0.962, 0.7279], ["Zr", 0.387, 0.5663, 0.6046], ["O", 0.3011, 0.4251, 0.4704], ["O", 0.5282, 0.4573, 0.5061], ["O", 0.4773, 0.8395, 0.8988], ["O", 0.9986, 0.7224, 0.5739], ["O", 0.139, 0.9749, 0.265]]}, "structure_after_r2scan": {"lattice_angstrom": [[10.815, 0.168, 0.28], [0.168, 10.582, -0.163], [0.28, -0.163, 10.858]], "sites_fractional": [["Zr", 0.9726, 0.5776, 0.2305], ["Zr", 0.1907, 0.3332, 0.5544], ["O", 0.0332, 0.4049, 0.3022], ["Ta", 0.8969, 0.8371, 0.4551], ["O", 0.4464, 0.6702, 0.155], ["O", 0.7676, 0.9721, 0.5243], ["O", 0.4114, 0.3873, 0.2383], ["Zr", 0.0085, 0.6695, 0.9452], ["O", 0.5718, 0.9511, 0.3936], ["O", 0.9839, 0.5327, 0.8071], ["O", 0.2475, 0.9728, 0.5314], ["O", 0.0168, 0.9475, 0.518], ["Zr", 0.6044, 0.8708, 0.559], ["O", 0.535, 0.6895, 0.572], ["O", 0.5716, 0.215, 0.2571], ["O", 0.6147, 0.2061, 0.4956], ["O", 0.2058, 0.5989, 0.9431], ["O", 0.815, 0.2543, 0.3126], ["O", 0.2632, 0.8259, 0.0456], ["O", 0.8338, 0.5161, 0.3624], ["Ta", 0.2301, 0.0483, 0.3722], ["O", 0.3975, 0.1505, 0.8228], ["Zr", 0.8896, 0.5698, 0.6615], ["O", 0.6494, 0.8806, 0.7383], ["Zr", 0.3485, 0.5664, 0.2841], ["O", 0.1102, 0.1846, 0.4517], ["Zr", 0.1153, 0.8486, 0.6595], ["O", 0.3995, 0.5938, 0.8022], ["O", 0.1659, 0.1857, 0.6825], ["O", 0.9395, 0.9754, 0.0173], ["Ta", 0.2872, 0.4521, 0.8722], ["Zr", 0.6091, 0.4116, 0.9129], ["Zr", 0.6576, 0.568, 0.4701], ["Zr", 0.6889, 0.2786, 0.6501], ["O", 0.9693, 0.5043, 0.0534], ["O", 0.3401, 0.6661, 0.4359], ["Zr", 0.8656, 0.0641, 0.8835], ["O", 0.8644, 0.2187, 0.5392], ["O", 0.1823, 0.6189, 0.2237], ["Zr", 0.2986, 0.7581, 0.8565], ["Zr", 0.999, 0.1235, 0.6179], ["Zr", 0.4605, 0.291, 0.4083], ["O", 0.7385, 0.6404, 0.7397], ["O", 0.6011, 0.238, 0.0068], ["O", 0.8411, 0.91, 0.3066], ["Zr", 0.1549, 0.814, 0.206], ["O", 0.0162, 0.4205, 0.5576], ["O", 0.7367, 0.0577, 0.1734], ["O", 0.7772, 0.393, 0.8309], ["O", 0.7584, 0.7302, 0.4959], ["O", 0.5774, 0.5753, 0.3104], ["Zr", 0.5565, 0.0335, 0.8455], ["Zr", 0.7061, 0.0665, 0.3667], ["O", 0.0999, 0.7858, 0.8383], ["O", 0.9448, 0.2158, 0.7814], ["O", 0.4016, 0.3819, 0.9821], ["O", 0.5509, 0.3623, 0.7494], ["O", 0.6987, 0.1347, 0.7704], ["O", 0.2554, 0.7164, 0.6668], ["Ta", 0.6347, 0.6181, 0.1473], ["O", 0.0079, 0.7337, 0.3506], ["Zr", 0.737, 0.2486, 0.1436], ["Zr", 0.4366, 0.8688, 0.1084], ["O", 0.4514, 0.0493, 0.0553], ["O", 0.2557, 0.9421, 0.7678], ["O", 0.1486, 0.3541, 0.9017], ["O", 0.333, 0.1626, 0.2871], ["O", 0.8736, 0.2282, 0.0122], ["O", 0.8365, 0.7466, 0.9488], ["O", 0.2719, 0.4328, 0.6924], ["O", 0.3525, 0.1996, 0.5343], ["O", 0.6267, 0.8057, 0.0996], ["Zr", 0.6686, 0.76, 0.8758], ["Ta", 0.323, 0.0825, 0.6851], ["Ta", 0.9092, 0.3616, 0.4177], ["O", 0.4836, 0.0012, 0.6514], ["O", 0.3205, 0.8996, 0.2702], ["O", 0.687, 0.4406, 0.1108], ["O", 0.7738, 0.4412, 0.5646], ["O", 0.7927, 0.6727, 0.1904], ["O", 0.6053, 0.5985, 0.9651], ["O", 0.7093, 0.9627, 0.9427], ["Zr", 0.4389, 0.233, 0.1179], ["Zr", 0.8154, 0.8796, 0.113], ["O", 0.0044, 0.7556, 0.1167], ["Zr", 0.9561, 0.3635, 0.9056], ["O", 0.976, 0.9799, 0.7439], ["Zr", 0.3761, 0.5793, 0.5914], ["O", 0.302, 0.4315, 0.4472], ["O", 0.5236, 0.4438, 0.5123], ["O", 0.4717, 0.8418, 0.9065], ["O", 0.976, 0.7263, 0.6026], ["O", 0.1021, 0.9874, 0.2819]]}, "run_times": ["r²SCAN and HSE06 on the channel's crystal in our DFT code (8 atoms): 26 s on 16 vCPUs (Intel Xeon).", "melt, quench and vibrations of the glass with PET-MAD, 6 runs (93 atoms): 1,764 to 1,951 s each on 4 vCPUs (AMD EPYC).", "r²SCAN relaxation of the glass in our DFT code, 6 runs (93 atoms): 109 to 373 s each on 16 vCPUs (AMD EPYC, Intel Xeon).", "levels of the glass in our DFT code, once with HSE06 and twice with dielectric-dependent PBE0, 6 runs (93 atoms): 173 to 375 s each on 16 vCPUs (AMD EPYC).", "melt and quench of the insulator on the channel with PET-MAD, 10 runs (228 atoms): 620 to 1,123 s each on 16 vCPUs (AMD EPYC, Intel Xeon).", "r²SCAN relaxation of the stack in our DFT code, 10 runs (228 atoms): 136 to 507 s each on 16 vCPUs (AMD EPYC, Intel Xeon)."]}